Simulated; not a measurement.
{"formula": "Na2TeO3", "space_group": "P2_1/c", "property": "dielectric response", "method": {"name": "r²SCAN perturbation theory, at 0 K", "program": "dft", "known_error": "In our tests against measurements, in r²SCAN, electronic permittivities of main-group and closed-shell compounds were typically 4% too high (65 crystals), and static ones under 20 were 4% off (85, mostly measured at room temperature)."}, "notes": ["The indices and the reflectance, at normal incidence, hold well below the gap and above the vibrations, and the polarisability is by Clausius and Mossotti's relation. A single permittivity is a mean over directions, and the single index and the reflectance follow from the mean electronic permittivity. The principal indices are listed lowest first, and the birefringence is their spread.", "Tensors have x along a and y in the plane of a and b, and a Born tensor is that of the atom at its site's listed position, with a row for each direction of the field. An element's sites are numbered in the structure's order.", "The listed frequencies are harmonic, at Γ and transverse, with each degenerate set given once. Stability away from Γ wasn't calculated.", "The values leave out spin–orbit coupling.", "The remaining notes are on the crystal's structure and ground state.", "The gap in r²SCAN is typically 20 to 30% too narrow, by our tests."], "caution": "The crystal's structure or ground state is in some doubt; see the notes after the results.", "structure": {"cell": {"a": 4.937, "b": 10.231, "c": 6.84, "beta": 91.95}, "sites": [["Na", "4e", 0.2435, 0.2468, 0.4051], ["Na", "4e", 0.2549, 0.5866, 0.8589], ["Te", "4e", 0.2387, 0.5825, 0.3327], ["O", "4e", 0.14, 0.0954, 0.1501], ["O", "4e", 0.2511, 0.0631, 0.6645], ["O", "4e", 0.2719, 0.7164, 0.145]], "relaxed_in": "r²SCAN", "starting_structure": "a measured one from the Crystallography Open Database"}, "values": {"static_permittivity": 7.87, "electronic_permittivity": 3.31, "ionic_permittivity": 4.56, "refractive_index": 1.82, "principal_refractive_indices": [1.751, 1.831, 1.872], "birefringence": 0.121, "reflectance_below_the_gap": 0.084, "electronic_polarisability_Å3_per_formula_unit": 8.96, "static_permittivity_tensor": [[7.31, 0, -0.7], [0, 8.49, 0], [-0.7, 0, 7.82]], "electronic_permittivity_tensor": [[3.33, 0, -0.21], [0, 3.35, 0], [-0.21, 0, 3.24]], "born_charges_e": [{"site": "Na1", "mean": 1.14, "tensor": [[1.12, 0.02, 0.01], [0.02, 1.27, -0.05], [0.02, 0.03, 1.04]]}, {"site": "Na2", "mean": 1.05, "tensor": [[1.02, 0.02, 0], [0, 0.96, -0.03], [-0.01, 0.07, 1.16]]}, {"site": "Te", "mean": 3.02, "tensor": [[2.94, 0.09, -0.61], [0.34, 3.2, -0.05], [-0.64, -0.11, 2.91]]}, {"site": "O1", "mean": -1.83, "tensor": [[-2.81, 0.05, 0.03], [0.19, -1.28, -0.27], [0.64, -0.26, -1.4]]}, {"site": "O2", "mean": -1.6, "tensor": [[-1.14, -0.28, 0.23], [0.06, -1.98, 0.8], [-0.06, 0.54, -1.69]]}, {"site": "O3", "mean": -1.78, "tensor": [[-1.14, -0.35, 0.34], [-0.09, -2.18, 1.08], [0.04, 0.84, -2.02]]}], "infrared_active_frequencies_cm-1": [70, 74, 95, 111, 131, 149, 161, 167, 172, 172, 174, 180, 188, 198, 209, 215, 222, 237, 244, 251, 257, 322, 330, 349, 351, 363, 364, 633, 638, 660, 690, 713, 727], "permittivity_that_each_adds": [0.05, 0.02, 0.01, 0.48, 0.58, 0.16, 0.11, 0.05, 0.08, 0.38, 0.12, 0.08, 0.07, 0.11, 0.07, 0.15, 0.0, 0.38, 0.11, 0.0, 0.04, 0.11, 0.19, 0.06, 0.37, 0.03, 0.02, 0.36, 0.09, 0.19, 0.1, 0.0, 0.01], "other_optical_frequencies_cm-1": [68, 86, 91, 99, 103, 113, 119, 146, 149, 152, 162, 166, 173, 176, 194, 194, 196, 201, 211, 230, 242, 252, 262, 267, 332, 335, 351, 362, 386, 396, 649, 657, 657, 675, 703, 732], "highest_polar_longitudinal_frequency_cm-1": 745}, "ground_state": {"method": "r²SCAN", "program": "dft", "energy_above_hull_meV_per_atom": 0, "magnetic_order": "none"}, "notes_on_the_results": {"notes": ["Of the 4.56 that the ions add to the mean permittivity, 0.58 comes from the vibration at 131 cm⁻¹ (kinetic energy 79% Na and 14% Te), 0.48 from that at 111 cm⁻¹ (61% Na, 28% Te and 11% O) and 0.38 from that at 172 cm⁻¹ (59% Na and 37% O). The polar vibrations' mean frequency, weighted by what each adds and taken over inverse squares, is 183 cm⁻¹. That leaves out those under 111 cm⁻¹, which together add only 0.08.", "The lowest optical vibration's kinetic energy is 52% Na, 35% Te and 14% O, and the highest one's 91% O.", "The structure's symmetry forbids piezoelectricity.", "The remaining notes are on the crystal's structure and ground state.", "Learned potentials relaxed some other structures of this formula and put them higher, and DFT didn't calculate them, so one may still be lower."]}, "run_times": {"this_property": ["r²SCAN DFPT Γ-point phonons, permittivity and Born charges with their ground state (24 atoms, 36 k-points, further k-points of its own for the field's response): 2.6 min on 16 vCPUs (Intel Xeon)."]}}